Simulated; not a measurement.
{"fragment": "CN", "formula": "CN", "face": "CoAl(110)", "about": "Part of a network of reactions for the thermal atomic layer deposition of CoAl on itself. The slab was cut from the crystal at rev-vdW-DF2's lattice (a = 2.839 Å), and is 6.2 Å thick, with its lowest 50% of atoms held and Al and Co outermost. It's the face that NiAl and RhAl have lowest in rev-vdW-DF2, and its surface energy is 5% above that of CoAl's own lowest, (210), at the middle of the film's range of chemical potentials. In rev-vdW-DF2's tests of this slab with Cl, CO and an adatom, a finer k-mesh than the energies' moved an energy of adsorption by up to 0.02 eV (0.8%), a wider cell (where the site was the same) by 0.006 eV (0.3%), and more held layers by 0.04 eV (1.9%), where the percentages are of those energies' mean size. The clean slab has no moment in rev-vdW-DF2, but r²SCAN+rVV10 has a magnetic state that is 41 meV an atom lower, which isn't used.", "method": "Plane-wave PAW DFT. rev-vdW-DF2 made the structures and vibrations, from starts that learned potentials proposed, and r²SCAN+rVV10, optB88-vdW and RPBE are single points on those structures. optB88-vdW is close kin to rev-vdW-DF2, so their agreement shows little, and RPBE has no dispersion, so it binds large fragments too weakly. A star marks what is adsorbed. Each fragment is alone in its cell on a clean face, where a film that grows is crowded and rough. Energies are electronic, with no zero-point energy unless they say so. The slab is Al32Co32, with its lowest 32 atoms held, in a cell of 0.91 nm² by 22.5 Å, with a dipole correction. Its k-mesh is 2×2 shifted for structures and 3×3 shifted for energies, which are extrapolated from a Gaussian smearing of 0.2 eV. Each energy had a search for lower electronic states. rev-vdW-DF2's also tested for a magnet, and the other methods have spin only where it found one. Free molecules and solids were relaxed in rev-vdW-DF2 too, in cells and meshes of their own, and each method has one cutoff for them and the slab. Atoms count as bonded within 1.22 times the sum of their covalent radii plus 0.1 Å, and hollows of different stacking aren't told apart. Wavenumbers are with the slab held still, so by the reduced mass the stretch of a bond to one of its atoms is too low, by up to about half where that atom is much the lighter.", "search": "The learned potential PET-MAD relaxed 40 starts, which were made by docking it at random sites. It then tried 16 changes to the lowest. Another learned potential relaxed 48 more starts. DFT relaxed 5 of the proposed structures.", "known_errors": ["Against 9 binding energies of H, O and small molecules on Ru, Rh and Ir, derived from measurements, the mean absolute error was 0.33 eV (29% of the mean size) in rev-vdW-DF2, 0.49 (43%) in r²SCAN+rVV10, 0.33 (29%) in optB88-vdW and 0.29 (25%) in RPBE. In rev-vdW-DF2, all of them were too strong. RPBE's error is mostly that of NH₃ and two alkanes, which it binds too weakly or not at all. In rev-vdW-DF2, 7 differences between them of over 0.2 eV (0.61 on average) were 25% off, and 100% had the right sign. So rev-vdW-DF2 missed our pass mark (0.2 eV and 25%, with differences under 50% off and 85% right in sign). Trends between faces are barely tested. No measured case had a halogen, a precursor or a large ligand, or was on Mo or a compound.", "A random 75 early fragments were searched again, about three times as hard and from another seed. In rev-vdW-DF2 that found a state over 0.1 eV lower (3% of a mean formation energy) in 6 of them, by at most 0.8 eV. The larger ones among them had had about 50 to 65 starts on PET-MAD, where later ones have 112."], "formation_energy_eV": {"reaction": "CH4(g) + NH3(g) → CN* + 3.5 H2(g)", "rev-vdW-DF2": 1.63, "r²SCAN+rVV10": 1.74, "optB88-vdW": 1.58, "RPBE": 2.22, "range": "0.64 eV, 36% of their mean size (0.16 eV without RPBE)", "signs": "agree"}, "in_rev-vdW-DF2": {"bonded": "C to 1 Al and 2 Co; N to 1 Al and 1 Co", "bonds_to_the_slab_Å": {"C1–Co(s)": [1.8, 2.12], "C1–Al(s)": [2.19], "N2–Co(s)": [2.18], "N2–Al(s)": [2.18]}, "own_bonds_Å": {"C1–N2": 1.23}, "bader_charge_e": -1.13, "bader_charges_e": {"C1": 0.21, "N2": -1.34}, "work_function_eV": {"clean": 5.0, "with_it": 5.22}, "d_band_centre_of_the_bonded_atoms_when_clean_eV": -0.72, "largest_move_of_a_slab_atom_Å": 0.14, "wavenumbers_cm-1": "185 208 349 366 502 1669", "poses_and_their_eV_above_it_on_the_structures_mesh": [["C to 1 Al and 2 Co; N to 1 Al and 1 Co", 0.0], ["C to 1 Al and 2 Co; N to 1 Al and 2 Co", 0.07], ["C to 2 Al and 1 Co; N to 2 Al and 1 Co", 0.46]], "structure_Å": "C1 0.00 0.00 1.19; N2 1.05 0.42 1.68; Al(s) 1.64 -0.88 0.03; Co(s) 0.61 1.53 -0.14; Co(s) -0.98 -0.71 -0.14"}, "run_times": ["a search for a fragment's poses with the learned potential PET-MAD (66 atoms): 172 s on 16 vCPUs (AMD EPYC).", "relaxations with a learned potential, and not DFT (66 atoms): 9 s on one shared H100.", "rev-vdW-DF2 relaxation of a slab, 6 runs (64 to 66 atoms): 17 to 83 s each on 16 vCPUs (AMD EPYC, Intel Xeon).", "rev-vdW-DF2 single point on a slab, with a search for lower electronic states, 4 runs (64 to 66 atoms): 11 to 390 s each on 16 vCPUs (AMD EPYC, Intel Xeon).", "r²SCAN+rVV10 single point on a slab, with a search for lower electronic states, 2 runs (64 to 66 atoms): 62 to 86 s each on 16 vCPUs (AMD EPYC).", "optB88-vdW single point on a slab, with a search for lower electronic states, 2 runs (64 to 66 atoms): 23 to 34 s each on 16 vCPUs (AMD EPYC).", "RPBE single point on a slab, with a search for lower electronic states, 2 runs (64 to 66 atoms): 15 to 32 s each on 16 vCPUs (AMD EPYC).", "rev-vdW-DF2 force constants of an adsorbate by finite differences in the DFT code (66 atoms): 206 s on 16 vCPUs (Intel Xeon)."]}